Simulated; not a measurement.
{"formula": "K2OsI2Cl4", "space_group": "C2/m", "property": "refractive index and optical absorption", "method": {"name": "r²SCAN+rVV10 by independent particles, moved to HSE06's gap, without excitons, local fields, phonons or spin–orbit coupling", "program": "dft", "known_error": "We have no test on magnets, and in our tests on 54 other crystals with direct gaps over 1.2 eV, it missed the refractive index measured below the gap by 3% on average."}, "notes": ["Spin–orbit coupling, which is left out, may change the gap and this spectrum.", "The onsets share the error of HSE06's gap. In our one test on a magnet of a 4d or 5d metal HSE06's gap was about 2 eV wider than the measured one, and in 44 magnetic insulators of 3d metals it missed by 0.7 eV on average.", "The remaining notes are on the crystal's structure and ground state.", "Without a U, the gap in r²SCAN+rVV10 of a compound with moments on an open d shell can be several times too narrow.", "The magnetic orders were compared without spin–orbit coupling, which is strong on Os, and can change which is lowest.", "r²SCAN+rVV10 can choose the wrong magnetic order, or give one to a crystal that really has none."], "caution": "Some of these results are doubtful; see the notes after them.", "values": {"refractive_index_at_long_wavelengths": 2.16, "electronic_permittivity": 4.67, "refractive_index_at_589_nm": 2.01, "refractive_index_at_589_nm_by_polarisation": {"at 26° from c": 1.85, "along b": 2.01, "at 61° from a": 2.16}, "birefringence_at_long_wavelengths": 0.362, "birefringence_at_589_nm": 0.317, "abbe_number": null, "onset_of_direct_absorption_at_1_per_μm_eV": 1.53, "onset_above_band_gap_eV": 0.21, "onset_of_direct_absorption_at_10_per_μm_eV": 1.53, "direct_absorption_at_589_nm_per_μm": 3.8, "efficiency_of_an_ideal_solar_cell_0.5_μm_thick_by_direct_absorption_percent": 22.3}, "structure": {"cell": {"a": 12.545, "b": 7.131, "c": 7.304, "beta": 124.4}, "sites": [["K", "4i", 0.2514, 0, 0.8003], ["Os", "2a", 0, 0, 0], ["I", "4i", 0.2555, 0, 0.3224], ["Cl", "8j", 0.0317, 0.2323, 0.8084]], "relaxed_in": "r²SCAN+rVV10", "starting_structure": "a calculated one from the Alexandria database"}, "ground_state": {"method": "r²SCAN+rVV10", "program": "dft", "energy_above_hull_meV_per_atom": 45, "magnetic_order": "antiferromagnetic"}, "notes_on_the_results": {"notes": ["Every transition is moved up by 1.04 eV, which makes the least direct gap 1.53 eV, as in HSE06. The band gap in HSE06 is 1.31 eV, and without phonons nothing is absorbed between the two.", "The transition across r²SCAN+rVV10's least direct gap is weak: its Kane energy 2|p|²/m is 0.11 eV, as a mean over polarisations. No transition at that point up to 3.0 eV higher has a mean Kane energy of 1 eV. But absorption is strong just above that gap, so the transition across the least direct gap doesn't describe the edge.", "Some polarisation reaches 1 per μm at 1.53 eV, and each has done so by 1.93 eV. But they don't all reach it at once until 2.35 eV.", "Up to 9 eV, the mean ε₂, smoothed by 0.1 eV, has 5 peaks, of which the lowest in energy and the most prominent are 3.9 at 1.6 eV, 2.2 at 2.6 eV, 3.7 at 4.5 eV and 3.8 at 7.9 eV.", "Light of 589 nm lies above the direct gap, so the index there is the real part of a complex one, which we haven't tested and which can change fast with the wavelength. The mean index rises by 0.1626 from 656 to 486 nm, for an Abbe number of 6.2, which doesn't count, since the crystal absorbs at or near those wavelengths.", "The mean indices, the absorption, its onsets and the efficiency are from n and k averaged over the three principal polarisations, whose permittivities are the eigenvalues of the complex tensor. The electronic permittivity is the mean of those eigenvalues in the static limit, and so needn't be the mean index squared. At 589 nm the three polarisations have indices of 1.87, 2.01 and 2.14, and coefficients 4πk/λ of 6.6, 4.0 and 0.66 per μm. The principal polarisations aren't all linear here, so their indices differ from those of linear ones, which give the birefringence. The onsets that are given for single polarisations are for linear ones, which needn't be these. Where the polarisations differ much, a real film or powder can be far from their mean, depending on its grains' size and orientation.", "Sunlight (AM1.5G) offers 35.6 mA/cm² above the band gap of 1.31 eV, of which a film 500 nm thick on a mirror, with no reflection at its front, absorbs 24.0 by direct transitions. With only the radiative loss of a perfect absorber with that gap, a film's efficiency would be 22.3%. That is as uncertain as the absorption near the edge.", "The shift exceeds the gap that it corrects, so the strength of the absorption near the edge is uncertain. Where that absorption is strong, the index is uncertain too, even at long wavelengths. A first run for the transitions at the least direct gap, which isn't listed, settled in another electronic state. It was repeated from the ground state's saved density, and its time includes finding that density again. That density is from an SCF without the optical output, with a smearing of 0.05 eV, starting moments of up to 1.20 μB (the ground state's reach 1.20) and the setting algorithm: direct_min, after 3 other starts had missed the state. The listed iterations are the optical run's alone. In a magnet one shift for all transitions is crude, and those within an ion's own shell, which colour many such crystals, are missing. If p, d or f levels of Os and I form a band edge, spin–orbit coupling mixes them, which can brighten a weak or forbidden transition, though not one that parity forbids, and can shrink the spread between polarisations.", "The remaining notes are on the crystal's structure and ground state.", "The crystal's relaxation began in space group I4/mmm with 9 atoms in the primitive cell, and didn't keep that symmetry.", "By the formula's charges, its Os has four 5d electrons, and in an octahedron spin–orbit coupling usually leaves such an ion with no moment (J = 0). So the real crystal may well have no moments on Os, and no order of them. In our tests K₂OsBr₆ and Ba₂YIrO₆ kept their moments even with the coupling, though both are really non-magnetic (Warzanowski et al., doi:10.1103/PhysRevB.108.125120, 2023; and Hammerath et al., arXiv:1707.06027, 2017)."]}, "run_times": {"this_property": ["HSE06 single point with band energies (18 atoms, 15 k-points, bands at 9 k-points, spin-polarised): 73 s on 16 vCPUs (Intel Xeon).", "r²SCAN+rVV10 single point with independent-particle optics (18 atoms, 72 k-points, 36-point k-mesh for the optics, 201 bands, k·p interpolation between the k-points, spin-polarised): 92 s on 16 vCPUs (Intel Xeon).", "r²SCAN+rVV10 single point with independent-particle optics (18 atoms, 72 k-points, 1 k-point for the optics, 34 empty bands, spin-polarised): 7.7 min on 16 vCPUs (Intel Xeon).", "Together these used 2.8 vCPU-hours."]}}